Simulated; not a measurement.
{"material": "Co(0001) on HfC(110) (rock salt structure)", "family": "metal films on conducting carbides and nitrides", "design": {"metal": "Co(0001)", "substrate": "HfC(110)"}, "interface": "Co(0001) on HfC(110) (rock salt structure)", "metal_structure": "hcp", "model": "A clean film on a clean face, at 0 K. It is strained to a common cell with at least six of its atoms to a layer, and never to a smaller one or a multiple of that, even where the two lattices match, so it usually meets the face at many different sites. The work of adhesion is the work to part them, or twice the metal's surface energy if that is less. The contact angle follows from it by the Young–Dupré equation.", "method": "r²SCAN+rVV10 with PAW at 450 eV, in the DFT code. The learned potential PET-MAD searched for the face's reconstruction and the film's placing, and DFT relaxed the lowest that it found, with the ceramic's lower half held and the film's outer layers rigid. There is no dipole correction. The ceramic's surface energy is that of the lowest reconstruction that PET-MAD found in short searches of the face's smallest cell and of larger ones, by r²SCAN+rVV10, with its own PAW datasets and a smooth cutoff centred on 390 eV. It was relaxed on the slab's top, and the underside's share was taken off, so that the value is for a slab with it on both faces. A longer search might lower it. Each material's crystal, the ceramic's surface energy, the metal's and an insulator's band edges were calculated once beforehand, and aren't among this design's timed runs. The crystals and edges are from the DFT code, and a surface energy whose method isn't given above is from the DFT code.", "check_against_measurements": {"summary": "The work of adhesion was compared with published wetting, mostly read at second hand (Samsonov 1980, Xiao 1996, Nicholas 1998, Frage 2002, and others). Nearly all is of liquid drops, whose works were divided by 0.78, the median ratio of the liquids' measured tensions to the calculated surface energies. Only six pairs on these crystals were scored, too few for a verdict. Changes between Ag, Cu, Co and Ni on TiN were 0.89 J/m² off, against 1.68 for predicting none. The one change of substrate was 2.7 J/m² off, against a single doubtful angle for Co on ZrN, so the least change is supported only for a change of metal. On TiN and TiC, Ag, Cu, Co and Sn came out 0.5 to 1.2 J/m² too high. Pairs that reacted in the laboratory or were disputed were left out, though some are allowed here, such as Co on TiC. The angle was not scored, and the height is unchecked. Those six are all on the rock salt structure. Two that were found later, Cu on Mo₂C and Ag on Ti₂SnC, were missed by 0.1 and 0.2 J/m². The second was calculated to wet fully, so its value is just twice silver's surface energy. The other structures are unchecked, as are films of Sb, Bi and compounds.", "properties": {"work of adhesion": {"bar": "missed, with an error in a change of 1.30 J/m² where at most 0.45 was allowed, on 4 independent changes where 8 were needed", "least_change_taken_as_resolved": "1.5 J/m²"}}}, "warnings": ["The pair was screened for reactions by a potential with no spin, which can miss this metal's."], "caution": "Some of these results are doubtful; see the notes after them.", "work_of_adhesion_J_per_m2": null, "work_to_part_J_per_m2": null, "work_to_part_before_sides_relax_J_per_m2": null, "work_to_part_by_PET_MAD_J_per_m2": null, "given_back_as_sides_relax_J_per_m2": null, "contact_angle_degrees": null, "metal_surface_energy_J_per_m2": 2.55, "ceramic_surface_energy_mean_of_both_faces_J_per_m2": 3.9, "first_layer_above_highest_ceramic_atom_angstrom": 1.46, "first_layer_to_nearest_ceramic_atom": {"Co–C": {"least_angstrom": 1.91, "mean_angstrom": 2.41, "film_atoms": 17, "film_atoms_near_the_least": 10, "near_means_within_angstrom": 0.35}, "Co–Hf": {"least_angstrom": 2.47, "mean_angstrom": 2.71, "film_atoms": 17, "film_atoms_near_the_least": 11, "near_means_within_angstrom": 0.35}}, "in_the_top_angstrom_of_a_cell_of_the_bare_face": "1 C and 1 Hf, for the reconstruction under the film", "area_angstrom2": 91.0, "film_principal_strains": [0.0263, -0.0089], "angle_as_laid_between_film_shortest_in_plane_bond_and_face_shortest_repeat_degrees": 19.5, "k_mesh": [4, 2, 1], "structure_relaxed_by_PET_MAD": {"cell_angstrom": [[6.548, 0.0, 0.0], [0.0, 13.891, 0.0], [0.0, 0.0, 25.292]], "elements": ["C", "C", "C", "C", "C", "C", "Hf", "Hf", "Hf", "Hf", "Hf", "Hf", "C", "C", "C", "C", "C", "C", "Hf", "Hf", "Hf", "Hf", "Hf", "Hf", "C", "C", "C", "C", "C", "C", "Hf", "Hf", "Hf", "Hf", "Hf", "Hf", "C", "C", "C", "C", "C", "C", "Hf", "Hf", "Hf", "Hf", "Hf", "Hf", "C", "C", "C", "C", "C", "C", "Hf", "Hf", "Hf", "Hf", "Hf", "Hf", "Co", "Co", "Co", "Co", "Co", "Co", "Co", "Co", "Co", "Co", "Co", "Co", "Co", "Co", "Co", "Co", "Co", "Co", "Co", "Co", "Co", "Co", "Co", "Co", "Co", "Co", "Co", "Co", "Co", "Co", "Co", "Co", "Co", "Co", "Co", "Co", "Co", "Co", "Co", "Co", "Co", "Co", "Co", "Co", "Co", "Co", "Co", "Co", "Co", "Co", "Co", "Co", "Co", "Co", "Co", "Co", "Co", "Co", "Co", "Co", "Co", "Co", "Co", "Co", "Co", "Co", "Co", "Co"], "positions_angstrom": [[0.0, 2.315, 5.5], [0.0, 6.945, 5.5], [0.0, 11.575, 5.5], [3.274, 2.315, 5.5], [3.274, 6.945, 5.5], [3.274, 11.575, 5.5], [6.548, 0.001, 5.58], [6.548, 4.631, 5.58], [6.548, 9.261, 5.58], [3.274, 0.001, 5.58], [3.274, 4.631, 5.58], [3.274, 9.261, 5.58], [1.637, 0.001, 7.022], [1.637, 4.631, 7.022], [1.637, 9.261, 7.022], [4.911, 0.001, 7.022], [4.911, 4.631, 7.022], [4.911, 9.261, 7.022], [1.637, 2.316, 7.056], [1.637, 6.946, 7.056], [1.637, 11.576, 7.056], [4.912, 2.316, 7.056], [4.912, 6.946, 7.056], [4.912, 11.576, 7.056], [0.0, 2.315, 8.716], [0.0, 6.945, 8.716], [0.0, 11.576, 8.716], [3.274, 2.315, 8.716], [3.274, 6.945, 8.716], [3.274, 11.576, 8.716], [0.0, 0.0, 8.716], [0.0, 4.63, 8.716], [0.0, 9.26, 8.716], [3.274, 0.0, 8.716], [3.274, 4.63, 8.716], [3.274, 9.26, 8.716], [1.634, -0.007, 10.332], [1.641, 4.646, 10.374], [1.632, 9.244, 10.317], [4.918, -0.009, 10.386], [4.925, 4.626, 10.357], [4.893, 9.28, 10.313], [1.661, 2.311, 10.329], [1.66, 6.96, 10.333], [1.658, 11.56, 10.289], [4.886, 2.311, 10.339], [4.894, 6.968, 10.316], [4.887, 11.576, 10.329], [0.106, 2.316, 12.416], [0.082, 7.049, 12.354], [-0.23, 11.491, 12.374], [3.293, 2.311, 12.05], [3.476, 6.972, 12.102], [2.999, 11.556, 12.103], [0.046, -0.042, 11.876], [0.005, 4.655, 11.87], [-0.023, 9.272, 11.786], [3.245, -0.024, 11.868], [3.299, 4.648, 11.866], [3.256, 9.27, 11.871], [8.386, 2.048, 13.221], [6.177, 1.206, 13.969], [10.558, 0.245, 14.181], [8.82, 4.356, 14.11], [6.524, 3.499, 14.024], [10.772, 2.684, 13.657], [9.299, 6.757, 13.793], [6.988, 6.042, 13.943], [11.232, 5.09, 14.037], [9.73, 9.237, 14.256], [7.464, 8.35, 13.876], [11.55, 7.478, 13.283], [10.19, 11.75, 13.819], [7.956, 11.12, 13.264], [5.495, 10.233, 13.857], [8.214, 13.508, 14.027], [5.887, 12.55, 13.933], [9.498, 2.959, 15.822], [7.221, 2.19, 15.883], [11.41, 1.452, 15.905], [9.822, 5.48, 15.884], [7.475, 4.664, 15.924], [11.743, 3.83, 15.897], [10.303, 7.806, 15.858], [7.946, 7.109, 15.889], [5.617, 6.322, 15.854], [10.67, 10.418, 15.899], [8.208, 9.594, 15.854], [5.977, 8.746, 15.78], [11.047, 12.778, 15.911], [8.72, 11.974, 15.783], [6.435, 11.187, 15.865], [9.07, 0.608, 15.896], [6.762, 13.66, 15.884], [8.57, 1.919, 17.788], [6.259, 1.102, 17.788], [10.496, 0.285, 17.788], [8.955, 4.37, 17.788], [6.644, 3.553, 17.788], [10.881, 2.736, 17.788], [9.34, 6.822, 17.788], [7.029, 6.004, 17.788], [11.266, 5.187, 17.788], [9.726, 9.273, 17.788], [7.414, 8.456, 17.788], [11.651, 7.639, 17.788], [10.111, 11.724, 17.788], [7.8, 10.907, 17.788], [5.488, 10.09, 17.788], [8.185, 13.358, 17.788], [5.874, 12.541, 17.788], [9.469, 3.008, 19.792], [7.158, 2.191, 19.792], [11.395, 1.374, 19.792], [9.854, 5.46, 19.792], [7.543, 4.643, 19.792], [11.78, 3.826, 19.792], [10.239, 7.911, 19.792], [7.928, 7.094, 19.792], [5.617, 6.277, 19.792], [10.624, 10.362, 19.792], [8.313, 9.545, 19.792], [6.002, 8.728, 19.792], [11.01, 12.814, 19.792], [8.698, 11.996, 19.792], [6.387, 11.179, 19.792], [9.084, 0.557, 19.792], [6.772, 13.631, 19.792]]}, "structure_relaxed_by_DFT": {"cell_angstrom": [[6.548, 0.0, 0.0], [0.0, 13.891, 0.0], [0.0, 0.0, 25.292]], "elements": ["C", "C", "C", "C", "C", "C", "Hf", "Hf", "Hf", "Hf", "Hf", "Hf", "C", "C", "C", "C", "C", "C", "Hf", "Hf", "Hf", "Hf", "Hf", "Hf", "C", "C", "C", "C", "C", "C", "Hf", "Hf", "Hf", "Hf", "Hf", "Hf", "C", "C", "C", "C", "C", "C", "Hf", "Hf", "Hf", "Hf", "Hf", "Hf", "C", "C", "C", "C", "C", "C", "Hf", "Hf", "Hf", "Hf", "Hf", "Hf", "Co", "Co", "Co", "Co", "Co", "Co", "Co", "Co", "Co", "Co", "Co", "Co", "Co", "Co", "Co", "Co", "Co", "Co", "Co", "Co", "Co", "Co", "Co", "Co", "Co", "Co", "Co", "Co", "Co", "Co", "Co", "Co", "Co", "Co", "Co", "Co", "Co", "Co", "Co", "Co", "Co", "Co", "Co", "Co", "Co", "Co", "Co", "Co", "Co", "Co", "Co", "Co", "Co", "Co", "Co", "Co", "Co", "Co", "Co", "Co", "Co", "Co", "Co", "Co", "Co", "Co", "Co", "Co"], "positions_angstrom": [[0.0, 2.315, 5.5], [0.0, 6.945, 5.5], [0.0, 11.575, 5.5], [3.274, 2.315, 5.5], [3.274, 6.945, 5.5], [3.274, 11.575, 5.5], [6.548, 0.001, 5.58], [6.548, 4.631, 5.58], [6.548, 9.261, 5.58], [3.274, 0.001, 5.58], [3.274, 4.631, 5.58], [3.274, 9.261, 5.58], [1.637, 0.001, 7.022], [1.637, 4.631, 7.022], [1.637, 9.261, 7.022], [4.911, 0.001, 7.022], [4.911, 4.631, 7.022], [4.911, 9.261, 7.022], [1.637, 2.316, 7.056], [1.637, 6.946, 7.056], [1.637, 11.576, 7.056], [4.912, 2.316, 7.056], [4.912, 6.946, 7.056], [4.912, 11.576, 7.056], [0.0, 2.315, 8.716], [0.0, 6.945, 8.716], [0.0, 11.576, 8.716], [3.274, 2.315, 8.716], [3.274, 6.945, 8.716], [3.274, 11.576, 8.716], [0.0, 0.0, 8.716], [0.0, 4.63, 8.716], [0.0, 9.26, 8.716], [3.274, 0.0, 8.716], [3.274, 4.63, 8.716], [3.274, 9.26, 8.716], [1.631, -0.008, 10.347], [1.628, 4.635, 10.385], [1.642, 9.246, 10.333], [4.917, -0.008, 10.38], [4.92, 4.638, 10.349], [4.907, 9.272, 10.335], [1.663, 2.313, 10.32], [1.65, 6.95, 10.357], [1.644, 11.565, 10.307], [4.883, 2.315, 10.316], [4.905, 6.955, 10.311], [4.899, 11.57, 10.351], [0.016, 2.31, 12.443], [0.079, 6.987, 12.167], [-0.073, 11.543, 12.152], [3.287, 2.307, 11.923], [3.418, 6.951, 12.036], [3.115, 11.553, 12.038], [0.018, -0.019, 11.872], [-0.024, 4.65, 11.883], [0.002, 9.264, 11.799], [3.25, -0.022, 11.86], [3.296, 4.651, 11.854], [3.277, 9.251, 11.876], [8.521, 2.1, 13.293], [6.454, 1.116, 14.167], [10.728, 0.3, 14.234], [8.922, 4.288, 14.211], [6.697, 3.495, 14.162], [11.15, 2.524, 13.295], [9.41, 6.763, 13.882], [7.095, 6.037, 14.023], [11.291, 4.993, 14.171], [9.821, 9.291, 14.349], [7.536, 8.364, 14.016], [11.628, 7.318, 13.301], [10.267, 11.72, 13.849], [8.006, 11.202, 13.284], [5.548, 10.082, 14.039], [8.312, 13.438, 14.151], [5.979, 12.481, 13.987], [9.714, 2.972, 15.912], [7.444, 2.217, 16.018], [11.603, 1.458, 16.044], [9.957, 5.483, 16.035], [7.635, 4.725, 16.074], [11.93, 3.826, 16.067], [10.434, 7.851, 15.983], [8.108, 7.116, 16.001], [5.737, 6.313, 15.938], [10.833, 10.439, 16.068], [8.382, 9.591, 16.041], [6.117, 8.715, 15.919], [11.183, 12.804, 16.031], [8.896, 11.966, 15.91], [6.616, 11.192, 15.924], [9.249, 0.59, 16.032], [6.922, 13.639, 16.046], [8.678, 1.868, 18.034], [6.367, 1.051, 18.034], [10.604, 0.234, 18.034], [9.063, 4.319, 18.034], [6.752, 3.502, 18.034], [10.989, 2.685, 18.034], [9.448, 6.77, 18.034], [7.137, 5.953, 18.034], [11.374, 5.136, 18.034], [9.834, 9.222, 18.034], [7.522, 8.405, 18.034], [11.759, 7.588, 18.034], [10.219, 11.673, 18.034], [7.908, 10.856, 18.034], [5.596, 10.039, 18.034], [8.293, 13.307, 18.034], [5.982, 12.49, 18.034], [9.577, 2.957, 20.038], [7.266, 2.14, 20.038], [11.503, 1.323, 20.038], [9.962, 5.409, 20.038], [7.651, 4.592, 20.038], [11.888, 3.774, 20.038], [10.347, 7.86, 20.038], [8.036, 7.043, 20.038], [5.725, 6.226, 20.038], [10.732, 10.311, 20.038], [8.421, 9.494, 20.038], [6.11, 8.677, 20.038], [11.118, 12.763, 20.038], [8.806, 11.946, 20.038], [6.495, 11.128, 20.038], [9.192, 0.506, 20.038], [6.88, 13.58, 20.038]]}, "notes_on_the_results": {"warnings": ["The ceramic's top, from which the height is taken, is at its highest C, and 0.50 Å above the bare face's. Of the atoms in its outer 1 Å, 3 of 6 C have risen by 0.21 to 0.51 Å. The rest have kept their heights within 0.1 Å.", "The film wasn't laid on the reconstruction whose surface energy is given, but on a costlier one. On the lower one its height, its structure and any barrier could differ a good deal."], "why_null": "Values of work_of_adhesion_J_per_m2, work_to_part_J_per_m2, work_to_part_before_sides_relax_J_per_m2, work_to_part_by_PET_MAD_J_per_m2, given_back_as_sides_relax_J_per_m2 and contact_angle_degrees that aren't known to be sound are left out."}, "run_times": ["search of a film's placings with PET-MAD (128 atoms): 72 s on 16 vCPUs (Intel Xeon).", "r²SCAN+rVV10 relaxation of a slab (128 atoms): 2,055 s on 60 vCPUs (AMD EPYC).", "r²SCAN+rVV10 relaxation of a slab, 4 runs (60 to 68 atoms): 42 to 4,610 s each on 16 vCPUs (AMD EPYC)."]}